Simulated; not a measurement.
{"formula": "LiFe2Br6", "space_group": "C2/c", "property": "relaxed structure and formation energy", "method": {"name": "r²SCAN+U+rVV10 (U = 2.5 eV on Fe)", "program": "dft", "known_error": "On oxides and halides with a U in our tests, it missed measured formation enthalpies by 0.03 eV per atom and volumes by 2% on average. Its competing phases and elements may have used any of our builds. Put on one zero, their energies agreed within 0.13 meV per atom in nine of ten, but about one magnetic run in fifty ended in another state."}, "notes": ["A learned potential took the relaxation's first steps, and DFT finished it. No distortion of lower symmetry was looked for, except any that an order of spins or orbitals brings, so the crystal may be unstable against one.", "The hull is built from a list of measured and predicted phases of these elements, in the same method. Most of those were relaxed by a learned potential and then loosely by DFT, which in a few left the potential's cell as it was.", "The energies of the metals with a U, and of O₂, F₂ and Cl₂, each have a shift that is fitted to measured formation enthalpies.", "A label such as Br1 counts that element's sites, in the structure's order.", "The formation energy is relative to bcc Li, Fe's fitted energy and solid Br₂.", "Our list of phases has no other structure of this formula, so none was compared.", "In our tests on five chlorides and bromides, the gap in r²SCAN with a U was up to 1.5 eV too narrow.", "r²SCAN+U+rVV10 can choose the wrong magnetic order, or give one to a crystal that really has none."], "caution": "Some of these results are doubtful; see the notes after them.", "structure": {"cell": {"a": 9.638, "b": 9.142, "c": 13.19, "beta": 111.12}, "sites": [["Li", "4e", 0, 0.2152, 0.25], ["Fe", "8f", 0.224, 0.1305, 0.916], ["Br", "8f", 0.0638, 0.3376, 0.9155], ["Br", "8f", 0.1117, 0.094, 0.4307], ["Br", "8f", 0.2164, 0.3715, 0.243]], "relaxed_in": "r²SCAN+U+rVV10 (U = 2.5 eV on Fe)", "before_relaxation": {"source": "a guess, made by putting other elements into another crystal's structure, and relaxing or resizing it with learned potentials", "space_group": "C2/c", "cell": {"a": 10.037, "b": 9.873, "c": 13.516, "beta": 109.64}, "sites": [["Li", "4e", 0, 0.1721, 0.25], ["Fe", "8f", 0.2348, 0.1422, 0.9178], ["Br", "8f", 0.0703, 0.3236, 0.9185], ["Br", "8f", 0.13, 0.0682, 0.4283], ["Br", "8f", 0.1897, 0.3365, 0.2281]]}}, "values": {"formation_energy_eV_per_atom": -0.883, "energy_above_hull_meV_per_atom": 75, "band_gap_eV": 1.41, "gap_is_direct": true, "least_direct_gap_eV": 1.41, "density_g_per_cm3": 3.66, "volume_Å3_per_atom": 30.12, "magnetic_order": "antiferromagnetic", "kind_of_order_is_decided_in_this_method": true, "net_moment_μB_per_formula_unit": 0.0, "dimensions_of_bonding": 3, "is_polar": false, "nearest_neighbours_Å": {"Fe–Br": 2.36, "Li–Br": 2.49}, "neighbours": {"Li": "4 Br (2 at 2.49 and 2 at 2.56 Å) [LiBr₄ tetrahedron, angles 102 to 127°]", "Fe": "4 Br (1 at 2.36, 1 at 2.37 and 2 at 2.44 Å) [FeBr₄ tetrahedron, angles 103 to 115°]", "Br1": "2 Fe at 2.44 Å (77° apart)", "Br2": "1 Fe at 2.36 Å and 1 Li at 2.49 Å", "Br3": "1 Fe at 2.37 Å and 1 Li at 2.56 Å"}, "shortest_distances_of_other_pairs_Å": {"Fe–Fe": 3.02}, "lowest_mixture_of_other_formulas": [{"formula": "FeBr3", "space_group": "R-3", "share_of_atoms": 0.444, "formation_energy_eV_per_atom": -0.658, "structure_is_from": "the Materials Project"}, {"formula": "FeBr2", "space_group": "P-3m1", "share_of_atoms": 0.333, "formation_energy_eV_per_atom": -0.838, "structure_is_from": "the Materials Project"}, {"formula": "LiBr", "space_group": "Fm-3m", "share_of_atoms": 0.222, "formation_energy_eV_per_atom": -1.736, "structure_is_from": "the Materials Project"}], "energy_above_that_mixture_meV_per_atom": 75}, "notes_on_the_results": {"notes": ["The crystal's relaxation moved far from the starting structure.", "Through its 4 Br, Li shares corners with 4 Fe. Through its 4 Br, Fe shares an edge with 1 Fe, and corners with 2 Li.", "Occupations of the d shells' natural orbitals, out of 1 for each spin, with U = 2.5 eV on Fe: Fe, majority 1.00 × 5 and minority 0.62, 0.21, 0.14, 0.12, 0.08.", "The band gap is direct, at the zone-boundary point k = (0, 0, 0.5). The valence bands are as high at the zone-boundary point k = (0.5, 0.5, −0.5), to within 0.01 eV. The conduction bands are as low at a point near k = (0.11, 0.52, 0.44), to within 0.01 eV. Here k is in the reciprocal axes of the conventional cell."]}, "run_times": {"relaxation_and_ground_state": ["The learned potential PET-OMat, first guess at the structure, which DFT may not use (18 atoms): 10 s on 4 vCPUs (Intel Xeon).", "r²SCAN+U+rVV10 single point, 16 runs (spin-polarised): from 6 s (18 atoms, 24 k-points) to 58 s (18 atoms, 90 k-points) on 16 vCPUs, summing to 3.9 min.", "r²SCAN+U+rVV10 single point, 5 runs (18 atoms, 16 k-points, light settings): from 8 s to 25 s (both of those: spin-polarised) on 4 vCPUs, summing to 92 s.", "r²SCAN+U+rVV10 relaxation, 5 runs (spin-polarised): from 9 s (18 atoms, 24 k-points, 2 steps) to 1.9 min (36 atoms, 24 k-points, 11 steps) on 16 vCPUs (AMD EPYC), summing to 4.1 min.", "r²SCAN+U+rVV10 single point, 3 runs (36 atoms, spin-polarised, light settings): from 37 s (8 k-points) to 73 s (24 k-points) on 16 vCPUs (AMD EPYC), summing to 2.8 min.", "r²SCAN+U+rVV10 single point with band energies, 2 runs (18 atoms, 75 k-points, spin-polarised): 43 s (bands at 66 k-points) and 52 s (bands at 90 k-points) on 16 vCPUs (Intel Xeon).", "Together these used 3.4 vCPU-hours."]}}